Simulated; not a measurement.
{"series": "On bare rutile TiO₂(110), one Ti atom takes one Me₂amd after another", "what_changes": "their number", "about": "These values are gathered from the members' own records, and the series may have further members that aren't given here. A pair of members is compared in the methods that have both. The methods disagree on it if two put it in opposite orders, each by more than any stated margin, and it's otherwise too close to tell if one is within that margin. Signs are counted likewise. A percentage is null where the mean size is within the margin. Agreement between methods doesn't show that they're right.", "quantities": [{"quantity": "the energy to take up the last ligand from its acid, in eV", "methods_and_checks": ["A model of a step in thermal atomic layer etching. Materials and reagents are varied systematically, so this pair needn't be a known or workable etch. Each value is the energy of its equation's right side less the left, so a large positive one is a very unfavourable step. What isn't in square brackets is a gas. Each gas is the one written molecule, though some would condense or form dimers, as those of Al and Ga do strongly. Plane-wave PAW DFT, with no zero-point terms. Learned potentials proposed the structures, r²SCAN+rVV10 converged them, and any other method is a single point on those. RPBE has no dispersion term, so can put a state that dispersion binds, as it does a large adsorbed molecule, far too high. This sort missed our check against whether acetylacetone etches oxide powders continuously, a little or not at all, which tests only an order. Over 9 cases, the energy of an atom's whole removal from one flat face in r²SCAN+rVV10 put 7 of 20 like pairs (35%) in the measured order, where the mark was 75% and chance gives 50%. So these energies alone don't tell which oxides an acid etches. No other acid was tested. Split afterwards, 4 of 6 pairs of one valence were right, but only 3 of the other 14. The likely reason is that these energies lack the entropy of the gas that is used up, and so favour a metal that takes more ligands. With two or more ligands on the atom, one search alone can miss a far lower form. "], "members": [{"member": "1", "note": "[surface] + H(Me₂amd) → [Ti with 1 Me₂amd, 1 H]. Me₂amd is N,N'-dimethylacetamidinate. Its own record lists a doubt.", "r²SCAN+rVV10": -2.31, "HSE06-D3(BJ)": -2.39, "rev-vdW-DF2": -2.0, "RPBE": -0.31, "ωB97M-V": -2.4}, {"member": "2", "note": "[Ti with 1 Me₂amd, 1 H] + H(Me₂amd) → [Ti with 2 Me₂amd, 2 H]. Me₂amd is N,N'-dimethylacetamidinate. By a learned potential, the surface with 2 Me₂amd on its Ti atom and 2 H on its O atoms is metastable by about 1.7 eV. Its own record lists a doubt.", "r²SCAN+rVV10": -0.33, "HSE06-D3(BJ)": -0.21, "rev-vdW-DF2": -0.14, "RPBE": 1.71, "ωB97M-V": -0.4}, {"member": "3", "note": "[Ti with 2 Me₂amd, 2 H] + H(Me₂amd) → [Ti with 3 Me₂amd, 3 H]. With 3 Me₂amd, the Ti atom has moved 4.6 Å from its site, and is already partly removed. Me₂amd is N,N'-dimethylacetamidinate. By a learned potential, the surface with 3 Me₂amd on its Ti atom and 3 H on its O atoms is metastable by about 3.0 eV. Its own record lists a doubt.", "r²SCAN+rVV10": 0.66, "HSE06-D3(BJ)": 0.61, "rev-vdW-DF2": 0.63, "RPBE": 1.34, "ωB97M-V": 0.6}], "agreement": {"margin": 0.03, "all methods but RPBE": {"on_each_member's_sign": {"agree": 3, "disagree": 0}, "on_each_pair's_order": {"agree": 3, "disagree": 0}}, "all methods": {"on_each_member's_sign": {"agree": 2, "disagree": 1}, "on_each_pair's_order": {"agree": 2, "disagree": 1}}, "HSE06-D3(BJ) against r²SCAN+rVV10": {"on_each_member's_sign": {"agree": 3, "disagree": 0}, "on_each_pair's_order": {"agree": 3, "disagree": 0}, "mean_difference": -0.00333, "mean_absolute_difference_as_percent_of_the_mean_size": 7.6, "mean_absolute_difference_in_changes_between_members_as_percent_of_their_mean_size": 6.7}, "rev-vdW-DF2 against r²SCAN+rVV10": {"on_each_member's_sign": {"agree": 3, "disagree": 0}, "on_each_pair's_order": {"agree": 3, "disagree": 0}, "mean_difference": 0.157, "mean_absolute_difference_as_percent_of_the_mean_size": 16.1, "mean_absolute_difference_in_changes_between_members_as_percent_of_their_mean_size": 11.4}, "ωB97M-V against r²SCAN+rVV10": {"on_each_member's_sign": {"agree": 3, "disagree": 0}, "on_each_pair's_order": {"agree": 3, "disagree": 0}, "mean_difference": -0.0733, "mean_absolute_difference_as_percent_of_the_mean_size": 6.7, "mean_absolute_difference_in_changes_between_members_as_percent_of_their_mean_size": 1.0}, "RPBE against r²SCAN+rVV10": {"on_each_member's_sign": {"agree": 2, "disagree": 1}, "on_each_pair's_order": {"agree": 2, "disagree": 1}, "mean_difference": 1.57, "mean_absolute_difference_as_percent_of_the_mean_size": 143.0, "mean_absolute_difference_in_changes_between_members_as_percent_of_their_mean_size": 45.8}}}]}